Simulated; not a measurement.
{"formula": "Hf5AuSb3", "space_group": "P6_3/mcm", "property": "electric field gradients and quadrupole couplings", "method": {"name": "r²SCAN", "program": "dft", "known_error": "In our tests on 74 crystals, 83 quadrupole couplings of various elements lay typically 10% from the measured ones, and within 25% four times in five, though small ones can be far off."}, "notes": ["Spin–orbit coupling is left out, which can move the gradients at and beside Hf, Au and Sb. In our tests it moved some heavy elements' by next to nothing, and Bi's in Bi₂Se₃ by over half."], "caution": "Some of these results are doubtful; see the notes after them.", "structure": {"cell": {"a": 8.646, "c": 5.798}, "sites": [["Hf", "4d", "1/3", "2/3", 0], ["Hf", "6g", 0.277, 0, 0.25], ["Au", "2b", 0, 0, 0], ["Sb", "6g", 0.6167, 0, 0.25]], "relaxed_in": "r²SCAN", "starting_structure": "a guess, made by putting other elements into another crystal's structure, and relaxing or resizing it with learned potentials"}, "values": {"sites": null}, "ground_state": {"method": "r²SCAN", "program": "dft", "energy_above_hull_meV_per_atom": 0, "magnetic_order": "none"}, "notes_on_the_results": {"notes": ["The gradients are for atoms at rest. Vzz is the tensor's principal value of largest size, in 10²¹ V/m², and η its asymmetry. C_Q is the size of eQVzz/h, for ¹⁹⁷Au, which has spin 3/2 and Q = +547 mb (Stone, IAEA, INDC(NDS)-0833, 2021). A site's number counts its element's sites in the structure's order. None is given as a value, since a gradient at Au didn't settle.", "The gradient at Au didn't settle, since its Vzz of about +7.22 changes by 2.84 on a coarser mesh of k-points.", "Vzz at other sites: Hf1 −8.28, Hf2 −8.30, Sb −2.23.", "At another element's site that isn't called unsure, a coarser mesh of k-points may change the gradient by up to a quarter, or by 0.04 × 10²¹ V/m² where it is small."]}, "run_times": {"this_property": ["r²SCAN single point with electric field gradients, 2 runs (18 atoms, 800 eV cutoff): 71 s (324 k-points) and 1.9 min (704 k-points) on 16 vCPUs (Intel Xeon)."]}}